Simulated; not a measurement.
{"formula": "TlBa2LaO5", "space_group": "Cmc2_1", "property": "spin–orbit splittings at the band edges", "method": {"name": "r²SCAN with spin–orbit coupling", "program": "dft", "known_error": "In our tests on 11 semiconductors with no atom heavier than tellurium, r²SCAN's split-off energies were typically 5% under the measured ones (in Carrier and Wei, arXiv:cond-mat/0403409), while its gaps are usually too narrow, and its spin splittings have had only one test against measurement (Sakano et al., arXiv:1205.3005)."}, "notes": ["The bands, and so the gap, were made self-consistent with spin–orbit coupling, with no atom moved.", "Coordinates of k are in the reciprocal axes of the conventional cell.", "The remaining notes are on the crystal's structure and ground state.", "The gap in r²SCAN is typically 20 to 30% too narrow, by our tests."], "caution": "Some of these results are doubtful; see the notes after them.", "values": {"r²SCAN_gap_without_the_coupling_eV": 1.35, "r²SCAN_gap_with_the_coupling_eV": 1.3, "valence_top_at": "near k = (0.49, 0, 0.5)", "conduction_bottom_at": "Γ", "valence_spin_splitting_meV": 57, "conduction_spin_splitting_meV": 0, "conduction_spin_splitting_coefficient_α_eV_Å": 0.1}, "structure": {"cell": {"a": 3.709, "b": 15.214, "c": 11.455}, "sites": [["Tl", "4a", 0, 0.0184, 0], ["Ba", "4a", 0, 0.3653, 0.1784], ["Ba", "4a", 0, 0.3892, 0.7684], ["La", "4a", 0, 0.2826, 0.4604], ["O", "4a", 0, 0.0058, 0.6836], ["O", "4a", 0, 0.1278, 0.4639], ["O", "4a", 0, 0.1868, 0.0908], ["O", "4a", 0, 0.2181, 0.8212], ["O", "4a", 0, 0.4465, 0.4093]], "relaxed_in": "r²SCAN", "starting_structure": "a calculated one from the Alexandria database"}, "ground_state": {"method": "r²SCAN", "program": "dft", "energy_above_hull_meV_per_atom": 22, "magnetic_order": "none"}, "notes_on_the_results": {"notes": ["r²SCAN's gap with the coupling, 1.30 eV, is well under HSE06's with spin–orbit coupling, 2.22, which can make the spin splittings many times too large.", "Without the coupling, neither edge is a threefold level that lies clear of the other bands, so no split-off energy is given.", "Spins at the valence edge: the next level's spin isn't opposed to the edge's. The edge and the nearest level with an opposed spin lie 57 meV apart. The edge is a valley away from the k-points at which time reversal makes them meet, so it has no linear coefficient. Of such points the band comes nearest to the edge at the zone-boundary point k = (0.5, 0.5, 0.5), 22 meV lower, near which its branches part by 2αk, with α of 0.09 eV Å along [0 0 1] and next to nothing across it.", "Spins at the conduction edge: the band's two branches lie within 1 meV of each other. Near Γ they part by 2αk, with a linear coefficient α of 0.10 eV Å along [1 0 0], under 0.05 along [0 1 0], and next to nothing at right angles to both. The spins mix Rashba's pattern with Dresselhaus's. Their component along any one axis makes up at most 90% of their squared length, with each direction of k weighted by its splitting squared. Rashba's pattern makes up 20% of the spins' squared length, with the same weights."]}, "run_times": {"this_property": ["r²SCAN+SOC single point with band energies (18 atoms, 24 k-points, with a search for the band edges over many further k-points): 98 s on 16 vCPUs (Intel Xeon)."]}}